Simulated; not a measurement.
{"formula": "CuAl", "space_group": "P4/mmm", "property": "plasma frequency and Fermi velocity", "method": {"name": "r²SCAN", "program": "The DFT code and BoltzTraP2 26.3.1", "known_error": "In our tests on 28 metals, its plasma frequencies missed the measured ones by 13% in the median and were mostly too high, most of all in the magnets Fe and FeSn, at 1.7 and 2.6 times the measured."}, "notes": ["BoltzTraP2 interpolated the bands from 648 irreducible k-points. The sums over the Fermi surface are at 300 K, without spin–orbit coupling. The plasma frequency is Drude's, unscreened. All electrons are taken to have one mean free path λ, which isn't calculated. Correlations that make electrons heavier are left out."], "caution": "The crystal's structure or ground state is in some doubt; see the notes after the results.", "values": {"plasma_frequency_eV": 7.41, "rms_fermi_velocity_1e5_m_per_s": 9.96, "resistivity_times_mean_free_path_1e-16_ohm_m2": 9.72, "lowest_plasma_frequency_eV": 6.98, "highest_plasma_frequency_eV": 8.2, "resistivity_times_mean_free_path_along_best_axis_1e-16_ohm_m2": 8.13, "resistivity_times_mean_free_path_along_worst_axis_1e-16_ohm_m2": 10.8}, "structure": {"cell": {"a": 2.875, "c": 3.136}, "sites": [["Cu", "1a", 0, 0, 0], ["Al", "1d", 0.5, 0.5, 0.5]], "relaxed_in": "r²SCAN", "starting_structure": "a calculated one from the Alexandria database"}, "ground_state": {"method": "r²SCAN", "program": "dft", "energy_above_hull_meV_per_atom": 69, "magnetic_order": "none"}, "notes_on_the_results": {"notes": ["The plasma frequency is 6.98 eV in the ab plane and 8.20 along c, with a root mean square of 7.41. On their own k-mesh, these sums have 0.27 states per eV and atom at the Fermi level.", "The resistivity times λ is 10.8 × 10⁻¹⁶ Ω m² in the ab plane and 8.13 along c, with a harmonic mean of 9.72.", "The remaining notes are on the crystal's structure and ground state.", "The crystal's relaxation moved far from the starting structure.", "The crystal lies 69 meV per atom above another structure of this formula, a measured one (COD 9017528) in space group C2/m."]}, "run_times": {"this_property": ["r²SCAN single point with band energies, 3 runs (2 atoms, 1,600 k-points): from 5 s (bands at 250 k-points) to 6 s (bands at 320 k-points) on 4 vCPUs (AMD EPYC), summing to 17 s.", "BoltzTraP2, band interpolation and Boltzmann transport, 2 runs (2 atoms, 4 bands): 14 s (250 irreducible k-points) and 16 s (648 irreducible k-points) on 4 vCPUs (AMD EPYC).", "Together these used 3.1 vCPU-minutes."]}}